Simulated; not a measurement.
{"formula": "CuPdRhS4", "space_group": "Imma", "property": "surface energy and work function", "of": {"face": "(1 0 1)", "terminations": ["Rh, with Cu at 0.73 Å beneath it as cut", "Cu, with 3 S at 0.73 Å beneath it as cut"]}, "method": {"name": "r²SCAN on a slab", "program": "dft", "known_error": "In our r²SCAN tests, work functions were 0.2 eV too low on average and up to 0.7 (37 faces of 16 crystals), and five elements' mean surface energies within 21% of measurement; compounds' are untested."}, "notes": ["The surface stress is rough: in our test on one face of a metal, it went from 0.8 to 1.9 N/m with the mesh and the thickness.", "The cut breaks 7.1 Rh–S (2.37 Å) and 4.7 Cu–S (2.29 Å) bonds per nm², for the two new faces together.", "The slab's two sides differ, so its energy and stress are their means, and any pair of numbers is in the order of the terminations.", "The slab is bare and stoichiometric. A learned potential (PET-OMat) chose its cut and starting positions, from which r²SCAN relaxed it, with its middle held. A reconstruction may have been missed, and no other thickness was tried.", "The remaining notes are on the crystal's structure and ground state.", "r²SCAN puts Cu's and Ag's filled d levels too high, so such a compound's gap is typically 0.6 to 1.1 eV too narrow, and can close."], "structure": {"cell": {"a": 6.974, "b": 7.003, "c": 9.859}, "sites": [["Cu", "4e", 0, 0.25, 0.6275], ["Pd", "4a", 0, 0, 0], ["Rh", "4c", 0.25, 0.25, 0.25], ["S", "8h", 0, 0.0212, 0.2428], ["S", "8i", 0.2347, 0.25, 0.01]], "relaxed_in": "r²SCAN", "starting_structure": "a calculated one from the Alexandria database", "slab": {"atoms": 28, "thickness_A": 11.4, "surface_cell": {"a": 6.98, "b": 6.98, "gamma": 119.8}}}, "values": {"mean_surface_energy_J_per_m2": 0.98, "work_function_eV": [4.27, 6.13], "mean_tensile_surface_stress_averaged_over_directions_N_per_m": 0.0, "outer_atoms_move_out_from_slab_middle_A": [{"Rh": -0.21}, {"Cu": -0.88}]}, "ground_state": {"method": "r²SCAN", "program": "dft", "energy_above_hull_meV_per_atom": 0, "magnetic_order": "none"}, "notes_on_the_results": {"notes": ["Another cut of this face gives 0.92 J/m²."]}, "run_times": {"this_property": ["The learned potential PET-OMat, first guess at the structure, which DFT may not use (14 atoms): 9 s on 4 vCPUs (AMD EPYC).", "The learned potential PET-OMat, screening and relaxations of candidate slabs, 3 runs (at most 128 atoms): from 2.4 min (1 face) to 12 min (12 faces) on 16 vCPUs (AMD EPYC), summing to 17 min.", "r²SCAN relaxation in a fixed cell, 6 runs (cell with vacuum): from 62 s (56 atoms, 18 k-points, 5 steps) to 9.8 min (84 atoms, 18 k-points, 6 steps) on 16 vCPUs, summing to 16 min.", "r²SCAN single point, 12 runs: from 41 s (14 atoms, 768 k-points) to 9.3 min (84 atoms, 32 k-points, cell with vacuum) on 16 vCPUs (Intel Xeon), summing to 29 min.", "Together these used 17 vCPU-hours.", "These runs were for 6 cuts of its faces together."]}}